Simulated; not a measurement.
{"formula": "La2Pd3Al4Si", "space_group": "P-4m2", "property": "relaxed structure and formation energy", "method": {"name": "r²SCAN", "program": "dft", "known_error": "On alloys and other crystals with few anions or none in our tests, it missed measured formation enthalpies by 0.05 eV per atom and volumes by 1.5% on average. Its competing phases and elements may have used any of our builds. Put on one zero, their energies agreed within 0.13 meV per atom in nine of ten, but about one magnetic run in fifty ended in another state."}, "notes": ["A learned potential took the relaxation's first steps, and DFT finished it. No distortion of lower symmetry was looked for, except any that an order of spins or orbitals brings, so the crystal may be unstable against one.", "The hull is built from a list of measured and predicted phases of these elements, in the same method. Most of those were relaxed by a learned potential and then loosely by DFT, which in a few left the potential's cell as it was.", "In our tests the cohesive energies of 22 transition metals missed by 0.4 eV per atom on average, and a compound carries its elements' errors in proportion.", "The states at the Fermi level are averaged over about 0.1 eV.", "A label such as Pd1 counts that element's sites, in the structure's order.", "The formation energy is relative to double hcp La, fcc Pd (ferromagnetic in r²SCAN, unlike the real metal; the moments lower that metal by about 10 meV per Pd atom), fcc Al and diamond Si.", "Our list of phases has no other structure of this formula, so none was compared."], "values": {"formation_energy_eV_per_atom": -0.808, "energy_above_hull_meV_per_atom": 91, "cohesive_energy_eV_per_atom": 4.73, "band_gap_eV": 0.0, "states_at_fermi_level_per_eV_per_atom": 0.61, "unenhanced_sommerfeld_coefficient_mJ_per_K2_per_mol_of_atoms": 1.44, "density_g_per_cm3": 6.2, "volume_Å3_per_atom": 19.64, "magnetic_order": "none", "dimensions_of_bonding": 3, "is_polar": false, "nearest_neighbours_Å": {"Pd–Al": 2.49, "Al–Si": 2.58, "La–Al": 3.3}, "neighbours": {"La": "8 Al (4 at 3.30 and 4 at 3.41 Å), 6 Pd at 3.35 Å and 2 Si at 3.35 Å", "Pd1": "4 Al at 2.58 Å, 4 Si at 3.08 Å and 4 La at 3.35 Å [distorted cuboctahedron]", "Pd2": "5 Al (1 at 2.49 and 4 at 2.54 Å) and 4 La at 3.35 Å", "Al1 and Al2": "4 Pd at 2.54 Å, 4 Al at 3.08 Å and 4 La at 3.41 Å", "Al3": "3 Pd (1 at 2.49 and 2 at 2.58 Å), 2 Si at 2.58 Å and 4 La at 3.30 Å", "Si": "4 Al at 2.58 Å, 4 Pd at 3.08 Å and 4 La at 3.35 Å [distorted cuboctahedron]"}, "lowest_mixture_of_other_formulas": [{"formula": "LaPd2Al3", "space_group": "P6/mmm", "share_of_atoms": 0.8, "formation_energy_eV_per_atom": -0.877, "structure_is_from": "the Materials Project"}, {"formula": "La2PdSi3", "space_group": "P6/mmm", "share_of_atoms": 0.2, "formation_energy_eV_per_atom": -0.984, "structure_is_by_analogy": true}], "energy_above_that_mixture_meV_per_atom": 91}, "structure": {"cell": {"a": 4.359, "c": 10.337}, "sites": [["La", "2g", 0, 0.5, 0.2467], ["Pd", "1a", 0, 0, 0], ["Pd", "2g", 0, 0.5, 0.6269], ["Al", "1c", 0.5, 0.5, 0.5], ["Al", "1d", 0, 0, 0.5], ["Al", "2g", 0, 0.5, 0.8673], ["Si", "1b", 0.5, 0.5, 0]], "relaxed_in": "r²SCAN", "before_relaxation": {"source": "a calculated one from the Alexandria database", "space_group": "P-4m2", "cell": {"a": 4.388, "c": 10.303}, "sites": [["La", "2g", 0, 0.5, 0.2458], ["Pd", "1a", 0, 0, 0], ["Pd", "2g", 0, 0.5, 0.6269], ["Al", "1c", 0.5, 0.5, 0.5], ["Al", "1d", 0, 0, 0.5], ["Al", "2g", 0, 0.5, 0.8679], ["Si", "1b", 0.5, 0.5, 0]]}}, "notes_on_the_results": {"notes": ["No lower state came from starting with parallel or opposed spins."]}, "run_times": {"relaxation_and_ground_state": ["The learned potential PET-MAD, first guess at the structure, which DFT may not use (10 atoms): 14 s on 4 vCPUs (Intel Xeon).", "r²SCAN single point, 8 runs (10 atoms): from 12 s (196 k-points, light settings) to 36 s (192 k-points, spin-polarised, light settings) on 4 vCPUs (Intel Xeon), summing to 3.4 min.", "r²SCAN single point, 4 runs (20 atoms, spin-polarised, light settings): from 14 s (98 k-points) to 22 s (96 k-points) on 16 vCPUs (AMD EPYC), summing to 69 s.", "r²SCAN relaxation (10 atoms, 196 k-points, 5 steps): 26 s on 4 vCPUs (Intel Xeon).", "r²SCAN single point with band energies (10 atoms, 256 k-points, bands at 115 k-points): 11 s on 16 vCPUs (AMD EPYC).", "Together these used 38 vCPU-minutes."]}}